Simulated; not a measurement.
{"formula": "Rb9O2", "space_group": "P2_1/m", "property": "orbital make-up of the electronic states", "method": {"name": "r²SCAN+rVV10, with Löwdin's projections of the states", "program": "our DFT code", "known_error": "In our tests on 61 crystals, our DFT code and VASP agreed within 0.05 eV on a centre and 1 point on a share nine times in ten, but another choice of orbitals often changes a share by 10 to 60% of itself, and typically moves a centre by 0.1 eV, or by 0.3 for an early metal's d and 0.7 for a metal's p."}, "notes": ["Our DFT code projects the states on free atoms' orbitals, made orthogonal by Löwdin's method, and our own script averages over energy, so counts and shares are approximate.", "A shell's centre is the mean energy of the middle 80% of its filled states, over all its element's atoms, and its marks are the means around their 10% and 90% points. Its count includes its share of the bonds, so a formally empty shell has one too.", "What a shell has below the lowest energy that is counted, as in the 2s bands of N, O and F, is left out, so its count can be short.", "Energies are from the Fermi level, and states are counted down to −12 eV, or −17 for Rb 4p. A shell may have gaps between its marks, so its centre is a mean and needn't be a level. Weight in a distant band can pull a mark far out, and the centre too.", "Densities of states are of both spins, and are converged to about 5%, except beside narrow peaks and in dips. Those at the Fermi level are averaged over about 0.1 eV, so beside a steep edge they take in its tail.", "The empty d shell of Rb isn't projected on, though those of Ca, Sr and Ba are. So the other atoms' figures take in part of that weight, and can read up to about a fifth higher than they would beside one of those three.", "These states are calculated without spin–orbit coupling, which would split Rb 4p.", "The remaining notes are on the crystal's structure and ground state.", "Without a U, r²SCAN+rVV10 can turn an insulating salt or complex with moments into a metal."], "caution": "Some of these results are doubtful; see the notes after them.", "structure": {"cell": {"a": 8.304, "b": 14.009, "c": 11.671, "beta": 105.3}, "sites": [["Rb", "2e", 0.0265, 0.25, 0.3908], ["Rb", "2e", 0.1536, 0.25, 0.986], ["Rb", "2e", 0.5633, 0.25, 0.6454], ["Rb", "4f", 0.0613, 0.6237, 0.3228], ["Rb", "4f", 0.2734, 0.611, 0.0506], ["Rb", "4f", 0.3914, 0.6107, 0.6428], ["O", "2e", 0.7775, 0.25, 0.4976], ["O", "2e", 0.8451, 0.25, 0.835]], "relaxed_in": "r²SCAN+rVV10", "starting_structure": "a measured one from the Crystallography Open Database"}, "values": {"filled_shells": {"Rb 4p": {"electrons_per_atom": 6.0, "centre_eV": -12.93, "lower_mark_eV": -13.2, "upper_mark_eV": -12.5}, "O 2p": {"electrons_per_atom": 5.4, "centre_eV": -1.82, "lower_mark_eV": -1.9, "upper_mark_eV": -1.7}}, "states_at_the_fermi_level_per_eV_per_atom": 0.35, "mean_states_per_eV_per_atom_in_ranges_from_the_fermi_level": {"−1.5 to 0 eV": 0.3, "−0.3 to 0 eV": 0.36, "0 to 0.3 eV": 0.43, "0 to 1.5 eV": 0.61}, "shares_at_the_fermi_level_percent": {"O 2p": 4, "the rest": 96}, "states_at_the_fermi_level_per_eV_per_atom_of_its_element": {"O 2p": 0.071}}, "ground_state": {"method": "r²SCAN+rVV10", "program": "our DFT code", "energy_above_hull_meV_per_atom": 0, "magnetic_order": "ferromagnetic", "kind_of_order_is_decided_in_this_method": false}, "notes_on_the_results": {"notes": ["Within 1.5 eV of the Fermi level the density of states, per eV and atom and averaged over about 0.1 eV, is highest (0.85) at the upper end of that range. Within 1.5 eV of the Fermi level it is lowest (0.069) at the lower end of that range.", "The rest of the states lies in shells that aren't named, such as most elements' outer s, or in no orbital, as between the atoms. At the Fermi level it is so large that the named shells are a poor description. Most metals' empty p shells aren't projected on, so their neighbours' counts and shares take in part of that weight.", "The remaining notes are on the crystal's structure and ground state.", "The magnetic order is undecided, since no order with opposed spins was tried. DFT often gives a metal weak moments that the real one lacks, so this one's may not be real."]}, "run_times": {"this_property": ["Our DFT code, r²SCAN+rVV10 single point with density of states, with its SCF unconverged (22 atoms, 60 k-points, 240-point k-mesh for the density of states, spin-polarised): 5.4 min on 16 vCPUs (AMD EPYC).", "Our DFT code, r²SCAN+rVV10 single point with density of states, 2 runs (22 atoms, 240-point k-mesh for the density of states, spin-polarised): 43 min (60 k-points) and 47 min (140 k-points) on 32 vCPUs (Intel Xeon).", "Together these used 50 vCPU-hours."]}}